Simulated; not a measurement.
{"formula": "CuInTe2", "space_group": "I-42d", "property": "relaxed structure and ground state", "method": {"name": "revPBE", "program": "dft", "in_general": "The crystal is relaxed with density functional theory in a plane-wave PAW code, using revPBE, a GGA functional, with spin. DFT starts from a learned potential's guess (PET-MAD or PET-OMat) where that lies near the starting structure, and from the starting structure too where the guess goes far. A few collinear magnetic orders are tried wherever a moment survives, and the relaxation keeps the starting symmetry unless such an order lowers it. All this is at 0 K, for perfectly ordered crystals, without zero-point energy, spin–orbit coupling, a Hubbard U or long-range dispersion forces."}, "structure": {"cell": {"a": 6.354, "c": 12.762}, "sites": [["Cu", "4a", 0, 0, 0], ["In", "4b", 0, 0, 0.5], ["Te", "8d", 0.2159, 0.25, 0.125]], "relaxed_in": "revPBE", "starting_structure": "a measured one from the Crystallography Open Database", "before_relaxation": {"space_group": "I-42d", "cell": {"a": 6.167, "c": 12.34}, "sites": [["Cu", "4a", 0, 0, 0], ["In", "4b", 0, 0, 0.5], ["Te", "8d", 0.225, 0.25, 0.125]]}}, "values": {"volume_Å3_per_atom": 32.2, "density_g_per_cm3": 5.59, "formation_energy_eV_per_atom": -0.295, "band_gap_eV": 0.0, "magnetic_order": "none"}, "measured": ["Measured at an unlisted temperature: a = 6.167 Å and c = 12.340 Å (Hahn et al., Zeitschrift für anorganische und allgemeine Chemie 271, 153, 1953; COD 1542207). The relaxed volume is 9.8% larger. In the measured cell, the relaxed fractional coordinates put every atom within 0.06 Å of its measured place."], "notes_on_the_results": {"notes": ["Relaxed CuInTe₂: space group I-42d, 8 atoms in the primitive cell, 32.20 Å³ per atom, 5.59 g/cm³", "Neighbours: Cu has 4 Te at 2.64 Å [CuTe₄ tetrahedron]. In has 4 Te at 2.89 Å [InTe₄ tetrahedron]. Te has 2 Cu at 2.64 Å and 2 In at 2.89 Å.", "Formation energy: −0.295 eV per atom, from fcc Cu (space group Fm-3m), tetragonal In (space group I4/mmm) and trigonal Te (space group P3_121).", "Magnetism: no moments. No lower state came from starting with parallel spins.", "Band gap (revPBE): none, or under 0.05 eV, as the valence and conduction bands touch or nearly do. The density of states at the Fermi level, averaged over about 0.1 eV, is under 0.02 per eV per atom."]}, "run_times": {"this_calculation": ["revPBE single point, 5 runs (8 atoms): from 6 s (147 k-points, light settings) to 36 s (147 k-points, spin-polarised, light settings) on 4 vCPUs (Intel Xeon), summing to 89 s.", "revPBE relaxation, 2 runs (8 atoms): 23 s (147 k-points, 2 steps) and 29 s (75 k-points, 5 steps) on 4 vCPUs (Intel Xeon).", "revPBE single point with band energies, 2 runs (8 atoms, 200 k-points): 12 s (bands at 3 k-points) and 42 s (bands at 99 k-points) on 4 vCPUs (Intel Xeon).", "revPBE single point with band energies (8 atoms, 200 k-points, bands at 278 k-points): 29 s on 16 vCPUs (AMD EPYC).", "Together these used 21 vCPU-minutes."]}}